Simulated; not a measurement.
{"material": "amorphous Hf₈₉Si₆Ta₅ oxide", "family": "amorphous high-κ oxides", "design": {"base": "Hf", "second": "Si", "second_percent": 6, "third": "Ta", "third_percent": 5, "fourth": null, "fourth_percent": 0, "nitrogen": 0}, "nominal_atomic_percent": {"Hf": 29.42, "O": 66.94, "Si": 1.98, "Ta": 1.65}, "method": "One cell of this glass, which learned potentials quenched from the melt and DFT then relaxed. One cell's values scatter about the glass's. Springs kept the hot anions from pairing. So fast a quench leaves more disorder than a real glass has, and the composition may really crystallise or unmix. VASP then calculated the cells in r²SCAN+rVV10 at one k-point, without spin. A cell counts as relaxed if no force is over 0.15 eV/Å. A learned potential proposes how the ions follow a strain or a field, and directions in which it slides are pinned. That can leave one cell's modulus a fifth too high. The moduli are Voigt's averages, an upper bound. Neighbours are counted within 1.32 times the cation's usual distance to its three nearest anions, and their means are over the cations. The mean bond length averages each kind of bond's median. The formation energy is from the elements' crystals and molecules, whose runs had their own cutoff and k-meshes, with no correction. The electrons' responses are plain r²SCAN's. The spectrum is of independent electrons on a finer mesh, with the empty bands raised by HSE06's shift. Tauc's line is fitted where α is 30,000 to 200,000 per cm, and no gap is given where it ends well below the cells' lowest transitions. The index is at 633 nm, from ε∞ in a finite field, with that spectrum's dispersion.", "check_against_measurements": {"summary": "Against measurements on dense films and bulk glasses of oxides and oxynitrides, this method's mean error, and its root-mean-square error in a change, were: density 1% low and 5% (45 cases); Young's modulus 18% low and 21% (29 cases); index 1% high and 3% (34 cases); dielectric constant κ 3% low and 37% (76 cases); Tauc gap 13% low and 23% (31 cases, and 1 with no value). Over amorphous materials of all sorts, they were 1% high and 2% for 50 bond lengths, and 1% high and 13% for 53 coordination numbers. No formation energy or thermal conductivity was compared.", "properties": {"density": {"bar": "met", "least_change_taken_as_resolved": "12%"}, "Young's modulus": {"bar": "missed, with an error in a change of 21% (23% among films), against a bar of 11% and 64% for predicting no change", "least_change_taken_as_resolved": "26%"}, "refractive index": {"bar": "missed, with an error in a change of 4.1% among films, against a bar of 3.5% and 19% for predicting no change", "least_change_taken_as_resolved": "7%"}, "dielectric constant κ": {"bar": "missed, with an error in a change of 37% (45% among films), against a bar of 15% and 90% for predicting no change", "least_change_taken_as_resolved": "57%"}, "Tauc gap": {"bar": "missed, with an error in a change of 23%, against a bar of 9% and 39% for predicting no change", "least_change_taken_as_resolved": "26%"}, "mean bond length": {"bar": "missed, with an error in a change of 2.7% among films, against a bar of 2% and 22% for predicting no change", "least_change_taken_as_resolved": "4%"}, "mean coordination number": {"bar": "missed, with an error in a change of 13% (15% among films), against a bar of 10% and 69% for predicting no change", "least_change_taken_as_resolved": "17%"}}}, "atoms_in_the_cell": {"Hf": 29, "O": 67, "Si": 2, "Ta": 2}, "density_g_per_cm3": 8.95, "mean_coordination": 6.121, "mean_bond_length_angstrom": 2.078, "formation_energy_ev_per_atom": -3.622, "static_dielectric_constant": 19.907, "refractive_index": 2.067, "tauc_gap_ev": 5.283, "electronic_dielectric_constant": 4.147, "hse06_gap_between_levels_at_gamma_ev": 4.878, "failures": ["It gave no elastic constants. They came out unstable, which this method's noise can cause."], "structure_from_the_learned_potential": {"cubic_cell_side_angstrom": 10.869, "positions_angstrom": {"Hf": [[4.751, 5.098, 6.674], [6.915, 3.068, 6.26], [4.39, 0.678, 6.773], [0.262, 4.348, 4.482], [5.638, 8.253, 8.653], [9.665, 2.013, 8.644], [3.814, 2.564, 4.048], [8.93, 6.835, 5.98], [10.581, 6.757, 1.988], [2.488, 10.032, 3.469], [7.597, 4.764, 8.99], [5.089, 4.31, 1.4], [1.758, 6.142, 6.871], [7.783, 10.38, 6.375], [7.324, 6.658, 0.57], [8.81, 9.791, 9.463], [1.49, 3.74, 8.649], [0.448, 9.105, 6.75], [3.066, 6.719, 3.319], [7.031, 1.693, 0.413], [7.318, 5.127, 3.705], [1.902, 3.743, 1.593], [9.06, 2.072, 3.409], [9.893, 9.898, 3.672], [0.408, 0.42, 0.886], [10.287, 6.931, 9.568], [9.689, 3.897, 0.69], [3.892, 8.433, 5.986], [1.177, 1.231, 5.824]], "O": [[8.275, 2.896, 10.021], [2.974, 1.987, 6.032], [1.075, 6.15, 3.366], [8.729, 6.149, 7.827], [2.253, 1.129, 3.8], [0.94, 4.401, 6.348], [10.691, 3.442, 9.728], [4.903, 0.045, 0.062], [10.595, 2.345, 4.859], [6.017, 4.11, 7.944], [8.66, 8.107, 10.547], [8.214, 2.843, 1.668], [6.689, 5.186, 5.653], [4.107, 8.401, 9.979], [0.806, 9.9, 2.356], [9.035, 5.509, 10.35], [0.287, 7.601, 0.32], [10.202, 3.704, 2.803], [6.088, 8.334, 0.906], [5.319, 2.647, 10.854], [6.182, 5.982, 2.208], [2.55, 3.219, 10.354], [0.559, 10.242, 4.928], [8.581, 0.385, 4.683], [4.974, 7.082, 7.214], [7.495, 7.195, 4.341], [3.298, 6.034, 5.405], [3.176, 8.26, 1.946], [5.492, 3.837, 3.26], [6.602, 4.791, 0.053], [4.906, 3.314, 5.72], [9.614, 0.461, 2.247], [4.549, 9.708, 7.586], [9.22, 8.936, 5.792], [6.432, 1.093, 6.769], [8.495, 3.28, 7.509], [2.222, 8.115, 7.144], [4.333, 10.391, 2.527], [7.353, 9.236, 8.141], [6.62, 6.681, 9.436], [4.865, 7.686, 4.157], [0.063, 7.038, 6.147], [10.346, 8.642, 8.47], [0.874, 5.764, 8.716], [7.731, 3.149, 4.437], [3.494, 10.285, 5.375], [3.376, 5.355, 1.697], [9.603, 8.147, 2.972], [6.643, 9.604, 3.363], [7.545, 0.127, 10.31], [0.471, 2.352, 1.123], [2.139, 3.806, 3.668], [6.633, 0.999, 2.236], [3.82, 1.388, 8.637], [0.558, 2.238, 7.652], [5.216, 1.026, 4.406], [3.126, 4.82, 7.832], [6.251, 9.057, 5.761], [1.341, 10.734, 7.265], [9.318, 5.36, 4.703], [2.36, 8.261, 4.459], [2.316, 0.404, 0.251], [8.765, 5.737, 1.919], [3.646, 2.64, 1.842], [0.507, 5.053, 0.916], [9.105, 0.265, 7.695], [10.216, 0.398, 10.076]], "Si": [[5.731, 0.101, 3.176], [6.349, 8.322, 4.315]], "Ta": [[3.71, 1.541, 10.47], [4.47, 9.146, 0.761]]}}, "structure_relaxed_by_dft": {"cubic_cell_side_angstrom": 10.734, "positions_angstrom": {"Hf": [[4.703, 5.053, 6.6], [6.696, 2.852, 6.075], [3.797, 0.574, 7.134], [0.202, 4.227, 4.276], [5.504, 8.169, 8.801], [9.434, 1.856, 8.678], [3.771, 2.514, 3.992], [8.839, 6.767, 5.683], [10.416, 6.883, 2.067], [2.666, 9.91, 3.548], [7.511, 4.748, 8.684], [4.899, 4.402, 1.216], [1.636, 5.95, 6.81], [7.564, 10.28, 6.433], [7.191, 6.693, 0.469], [8.805, 9.572, 9.389], [1.649, 3.47, 8.701], [0.477, 9.012, 6.801], [3.014, 6.612, 3.374], [6.846, 1.758, 0.244], [7.103, 5.049, 3.546], [1.704, 3.797, 1.531], [8.805, 1.957, 3.193], [9.752, 9.821, 3.81], [0.601, 10.697, 0.934], [10.549, 6.814, 9.783], [9.361, 4.067, 0.561], [3.84, 8.29, 6.058], [1.049, 1.365, 5.801]], "O": [[8.137, 3.069, 9.853], [2.894, 2.022, 6.023], [1.006, 6.075, 3.306], [8.501, 5.912, 7.368], [2.213, 1.095, 3.842], [0.822, 4.276, 6.102], [10.646, 3.138, 9.9], [4.932, 0.248, 10.683], [10.355, 2.282, 4.596], [5.912, 3.947, 7.784], [8.732, 8.053, 10.693], [7.973, 2.966, 1.603], [6.534, 5.093, 5.483], [3.711, 8.149, 9.881], [0.855, 9.61, 2.656], [8.947, 5.605, 9.99], [0.488, 7.946, 0.565], [10.426, 3.412, 2.294], [5.959, 8.449, 0.261], [5.123, 2.697, 10.654], [5.975, 6.113, 2.045], [2.677, 3.616, 10.439], [0.421, 10.251, 5.145], [8.303, 0.416, 4.596], [4.902, 6.976, 7.263], [7.333, 7.059, 4.199], [3.207, 5.961, 5.395], [3.255, 8.202, 2.058], [5.396, 3.896, 3.056], [6.526, 4.796, 10.728], [4.768, 3.361, 5.52], [9.686, 0.412, 2.181], [4.412, 9.514, 7.704], [9.023, 8.857, 5.773], [6.071, 0.996, 6.772], [8.317, 2.946, 7.333], [2.161, 7.917, 7.203], [4.372, 10.406, 2.413], [7.195, 9.204, 8.204], [6.64, 6.596, 9.194], [4.752, 7.568, 4.207], [0.086, 7.051, 6.022], [10.304, 8.388, 8.506], [0.876, 5.515, 8.66], [7.623, 3.119, 4.296], [3.717, 10.184, 5.334], [3.182, 5.376, 1.708], [9.405, 8.029, 3.248], [6.548, 9.411, 3.261], [7.837, 0.599, 9.756], [1.483, 1.753, 0.913], [2.132, 3.798, 3.59], [6.891, 0.822, 2.024], [3.068, 1.67, 8.883], [0.453, 2.157, 7.62], [5.395, 1.222, 4.118], [3.04, 4.605, 7.688], [6.203, 8.891, 5.751], [1.787, 10.604, 7.154], [9.209, 5.274, 4.355], [2.297, 8.193, 4.547], [2.594, 10.41, 0.364], [8.634, 5.747, 1.8], [3.603, 2.638, 1.819], [0.368, 5.322, 0.695], [9.243, 0.065, 7.546], [10.311, 0.13, 9.996]], "Si": [[5.825, 0.136, 3.019], [6.232, 8.206, 4.283]], "Ta": [[3.423, 1.577, 0.055], [4.147, 9.149, 0.625]]}}, "run_times": ["melt and quench on the learned potential PET-MAD-S 1.6 (with VASP's single points, to correct its pressure), 6 runs (99 to 100 atoms): 4,457 to 6,649 s each on 4 vCPUs (Intel Xeon).", "r²SCAN+rVV10 relaxation in VASP, 6 runs (99 to 100 atoms): 332 to 2,255 s each on 16 vCPUs (AMD EPYC, Intel Xeon).", "r²SCAN response to a field in VASP, 4 runs (99 to 100 atoms): 917 to 1,686 s each on 16 vCPUs (AMD EPYC, Intel Xeon).", "r²SCAN+rVV10 force constants in VASP, 4 runs (99 to 100 atoms): 932 to 1,377 s each on 16 vCPUs (AMD EPYC, Intel Xeon).", "r²SCAN+rVV10 elastic constants in VASP, with no result, 2 runs: 780 to 864 s each on 16 vCPUs (AMD EPYC).", "HSE06 levels in VASP, 4 runs (99 to 100 atoms): 191 to 237 s each on 16 vCPUs (AMD EPYC, Intel Xeon).", "r²SCAN optical spectrum in VASP, 4 runs (99 to 100 atoms): 736 to 1,064 s each on 16 vCPUs (AMD EPYC, Intel Xeon).", "r²SCAN+rVV10 elastic constants in VASP, 4 runs (100 atoms): 914 to 1,385 s each on 16 vCPUs (AMD EPYC)."]}